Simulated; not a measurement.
{"formula": "Cs3PuBr7", "space_group": "Cm", "property": "effective masses", "method": {"name": "r²SCAN+rVV10 without spin–orbit coupling or phonons, as the bare bands' conductivity masses, averaged over each edge's carriers at 300 K", "program": "The DFT code and BoltzTraP2 26.3.1"}, "notes": ["A carrier's mass is the harmonic mean over directions.", "The distance to the next band is the least at one k-point, among the states within 0.1 eV of the edge.", "The masses are averaged over magnetic domains.", "The moments are held in their order, which a real crystal may have lost at 300 K. Another order, even of nearly the same energy, can halve or double a heavy mass.", "Values are capped at 50 mₑ. A heavier mass is only rough, and the interpolation's noise can make it far too light.", "In reality an actinide's 5f bands are much changed by spin–orbit coupling and by correlation, which are left out, so the figures for any edge that is made of them are only a rough guide.", "The remaining notes are on the crystal's structure and ground state.", "A partly filled 5f shell has several states in r²SCAN, and a calculation can end in one that is up to 0.1 eV per atom above the lowest, with another gap and another ranking of the magnetic orders.", "r²SCAN puts the filled 5f levels of plutonium too high and the empty ones too low, so the real gap may be much wider than r²SCAN's, as it was by 1.5 to 2 eV in our tests of three dioxides.", "r²SCAN+rVV10 can choose the wrong magnetic order, or give one to a crystal that really has none."], "caution": "Some of these results are doubtful; see the notes after them.", "structure": {"cell": {"a": 9.527, "b": 10.556, "c": 9.561, "beta": 110.22}, "sites": [["Cs", "2a", 0, 0, 0], ["Cs", "4b", 0.0973, 0.2561, 0.5263], ["Pu", "2a", 0.5052, 0, 0.0517], ["Br", "2a", 0.3851, 0, 0.2824], ["Br", "2a", 0.5947, 0, 0.805], ["Br", "2a", 0.8923, 0, 0.6078], ["Br", "4b", 0.2091, 0.3212, 0.2077], ["Br", "4b", 0.3038, 0.1809, 0.9013]], "relaxed_in": "r²SCAN+rVV10", "starting_structure": "a calculated one from the Alexandria database"}, "values": {"electron_mass_mₑ": "over 50", "electron_masses_by_direction_mₑ": {"along c": "over 50", "along b": "over 50", "normal to the bc plane": "over 50"}, "electron_density_of_states_mass_mₑ": 16, "effective_density_of_conduction_states_at_300_K_per_cm3": 1.5e+21, "distance_to_the_next_conduction_band_of_its_spin_eV": 0.31, "hole_mass_mₑ": 31, "hole_masses_by_direction_mₑ": {"along [101]": 16, "along b": "over 50", "along [10−1]": "over 50"}, "hole_density_of_states_mass_mₑ": 14, "effective_density_of_valence_states_at_300_K_per_cm3": 1.3e+21, "distance_to_the_next_valence_band_of_its_spin_eV": 0.03}, "ground_state": {"method": "r²SCAN+rVV10", "program": "dft", "energy_above_hull_meV_per_atom": 73, "magnetic_order": "antiferromagnetic"}, "notes_on_the_results": {"notes": ["Electrons: 100 mₑ along c, 500 along b and 680 normal to the bc plane, with a harmonic mean of 220. Their density-of-states mass, with all bands and valleys, is 15.6 mₑ. At the edge's own wavevector, the next band of its spin lies 0.32 eV higher. Among the states within 0.1 eV of the edge, that vertical distance falls to about 0.31 eV.", "Holes: 16.0 mₑ along [101], 54 along b and 62 along [10−1], with a harmonic mean of 30.8. Their density-of-states mass, with all bands and valleys, is 14.0 mₑ. At the edge's own wavevector, the next band of its spin lies 0.07 eV lower. Among the states within 0.1 eV of the edge, that vertical distance falls to about 0.03 eV.", "The gap of these bands, 0.82 eV, is well under HSE06's, 1.79, so their edges may be other states than the real ones, or have other shapes.", "The magnetic cell is twice as large as the crystal's primitive cell. That folds the bands, so the next band can be the same one, brought from another wavevector.", "The remaining notes are on the crystal's structure and ground state.", "The crystal's relaxation moved far from the starting structure.", "The ground state's moments on plutonium are the spins alone, without the orbital moments that spin–orbit coupling brings. The real moments on plutonium, and their order, may be quite different, or they may vanish."], "on_the_method": {"known_error": "We have no test on magnets or on bands as narrow as its electrons' and holes', whose masses depend strongly on the functional, and whose real carriers often hop as small polarons."}}, "run_times": {"this_property": ["r²SCAN+rVV10 single point with band energies, 6 runs (22 atoms, 48 k-points, spin-polarised): from 8.8 min (bands at 38 k-points) to 22 min (bands at 236 k-points) on 16 vCPUs (Intel Xeon), summing to 97 min.", "BoltzTraP2, band interpolation and Boltzmann transport (22 atoms, 22 bands, 325 irreducible k-points): 8 s on 4 vCPUs (AMD EPYC).", "Together these used 26 vCPU-hours."]}}